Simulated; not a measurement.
{"step": "Si3H8* → SiH3SiH2SiH2* + H*", "face": "tetragonal WSi₂(112)", "about": "Part of a network of reactions for the thermal atomic layer deposition of WSi2 on itself. The slab was cut from the crystal at rev-vdW-DF2's lattice (a = 3.226, c = 7.858 Å), and is 8.4 Å thick, with its lowest 57% of atoms held and Si outermost. In rev-vdW-DF2 it had the lowest surface energy of 19 endings of 9 low-index faces that aren't polar, each in its smallest cell, at chemical potentials midway between those of the film's equilibria with its two neighbouring solids. In rev-vdW-DF2's tests of this slab with Cl, CO and an adatom, a finer k-mesh than the energies' moved an energy of adsorption by up to 0.005 eV (0.3%), a wider cell (where the site was the same) by 0.04 eV (2.4%), and more held layers by 0.09 eV (5.5%), where the percentages are of those energies' mean size. Its outer atoms shift off their symmetric places, in patterns that lie within 0.02 eV a cell of one another. The film is taken to be this form of the crystal, though it may grow in another, or be amorphous.", "method": "Plane-wave PAW DFT in our DFT code. rev-vdW-DF2 made the structures and vibrations, from starts that learned potentials proposed, and r²SCAN+rVV10, optB88-vdW and RPBE are single points on those structures. optB88-vdW is close kin to rev-vdW-DF2, so their agreement shows little, and RPBE has no dispersion, so it binds large fragments too weakly. A star marks what is adsorbed. Each fragment is alone in its cell on a clean face, where a film that grows is crowded and rough. Energies are electronic, with no zero-point energy unless they say so. The slab is W24Si60, with its lowest 48 atoms held, in a cell of 1.24 nm² by 27.5 Å, with a dipole correction. Its k-mesh is 2×2 shifted for structures and 3×3 for energies, which are extrapolated from a Gaussian smearing of 0.2 eV. Each energy had a search for lower electronic states. rev-vdW-DF2's also tested for a magnet, and the other methods have spin only where it found one. Wavenumbers are with the slab held still, so by the reduced mass the stretch of a bond to one of its atoms is too low, by up to about half where that atom is much the lighter. Reactants and products are each at their lowest found, and apart, from runs that aren't among those timed here. For a metal complex that any cycle doses, a whole silane, H2, O2, O3 and N2O, that is only among the forms in which it lands from the gas. Free molecules and solids were relaxed in rev-vdW-DF2 too, in cells and meshes of their own, and each method has one cutoff for them and the slab. Atoms count as bonded within 1.22 times the sum of their covalent radii plus 0.1 Å, and hollows of different stacking aren't told apart.", "search": "The learned potential PET-MAD began 18 scans and 40 guesses with the bonds half made, and refined the lowest, which it also tried at 24 other places. Another learned potential climbed from 32 copies of the lowest tops. DFT tried 4 of the lowest paths, and a lower one may exist. Moves between sites and conformers are taken to be faster than the step. One calculator jumped between all these structures, which is the likely cause of any warning on its trajectory's energy.", "known_errors": ["Against 15 barriers of small molecules on Ru, Rh, Ir and NiAl, derived from measurements (three are those of functionals that match molecular beams, one of them RPBE), the mean absolute error was 0.41 eV (46% of the mean size) in rev-vdW-DF2, 0.50 (55%) in r²SCAN+rVV10, 0.35 (39%) in optB88-vdW and 0.16 (18%) in RPBE. On average rev-vdW-DF2 put the 7 from the gas 0.56 eV (77%) too low, the 5 splittings on the surface 0.29 eV (31%) too low and the 3 recombinations 0.28 eV (22%) too high. In rev-vdW-DF2, 29 differences between them of over 0.2 eV (0.87 on average) were 58% off, and 86% had the right sign. So rev-vdW-DF2 missed our pass mark (0.2 eV and 25%, with differences under 50% off and 85% right in sign). RPBE met it. Trends between faces are barely tested. No measured case had a halogen, a precursor or a large ligand, or was on Mo or a silicide.", "A random 162 steps were searched again on PET-MAD alone, about three times as hard and from another seed. In rev-vdW-DF2 its top was over 0.1 eV lower (about 14% of a typical barrier) in 24, and that much higher in 11. Only 10 of the lower ones were converged saddles that lead to the products, and those were at most 0.5 eV lower.", "As a test of the program alone, VASP made r²SCAN+rVV10 single points on the same structures for 1099 steps of smaller fragments without spin. Its barriers differed from our DFT code's by a mean 0.004 eV (0.6% of their mean size), and by at most 0.03."], "outcome": "The top is a saddle that was converged on DFT's forces, with a negative curvature along its mode. DFT relaxations from its two sides gave the structures before and after it. Those could stop at 0.05 eV/Å, so either may be a shelf and no true minimum.", "top_above_the_reactants_eV": {"rev-vdW-DF2": 0.26, "r²SCAN+rVV10": 0.27, "optB88-vdW": 0.35, "RPBE": 0.42, "range": "0.16 eV, 49% of their mean size (0.09 eV without RPBE)"}, "top_above_the_free_molecule_eV": {"rev-vdW-DF2": -0.28, "r²SCAN+rVV10": -0.25, "optB88-vdW": -0.28, "RPBE": 0.7, "range": "0.98 eV, 260% of their mean size (0.03 eV without RPBE)", "signs": "differ, but only by RPBE's"}, "reaction_energy_eV": {"rev-vdW-DF2": -1.26, "r²SCAN+rVV10": -1.45, "optB88-vdW": -1.23, "RPBE": -1.23, "range": "0.22 eV, 17% of their mean size (0.22 eV without RPBE)", "signs": "agree"}, "rates": {"about": "By transition-state theory, at kT/h over the highest in free energy of the top and the two sides, with no tunnelling, diffusion or count of equivalent paths. Where two fragments meet, a constant is per site, and is to be multiplied by both coverages. The adsorbate's atoms vibrate harmonically on a rigid slab, with imaginary modes and those under 50 cm⁻¹ raised to that, which understates the entropy of what is loosely bound.", "°C": [200, 300, 400], "forward": {"rev-vdW-DF2_zero_point_change_to_the_top_eV": -0.08, "rev-vdW-DF2_prefactor_over_the_top_at_300_°C_per_s": "3.1e+11", "log10_rate_constant_per_s": {"rev-vdW-DF2": [9.6, 9.9, 10.2], "r²SCAN+rVV10": [9.5, 9.8, 10.1], "optB88-vdW": [8.6, 9.1, 9.5], "RPBE": [7.9, 8.5, 8.9], "range": [1.7, 1.4, 1.3], "range_without_RPBE": [1.0, 0.8, 0.7]}}, "backward": {"rev-vdW-DF2_zero_point_change_to_the_top_eV": -0.08, "rev-vdW-DF2_prefactor_over_the_top_at_300_°C_per_s": "3.4e+12", "log10_rate_constant_per_s": {"rev-vdW-DF2": [-2.8, -0.1, 1.8], "r²SCAN+rVV10": [-5.0, -1.9, 0.2], "optB88-vdW": [-3.6, -0.7, 1.3], "RPBE": [-4.3, -1.3, 0.8], "range": [2.2, 1.8, 1.6], "range_without_RPBE": [2.2, 1.8, 1.6]}}, "from_the_gas": {"about": "Of an ideal gas that is trapped at every collision, and then either leaves or takes this step, on 15 sites a nm².", "collisions_per_site_and_s_at_10_Pa": [8400.0, 7600.0, 7000.0], "log10_chance_per_collision": {"rev-vdW-DF2": [-1.6, -2.1, -2.4], "r²SCAN+rVV10": [-1.9, -2.3, -2.6], "optB88-vdW": [-1.6, -2.1, -2.4], "RPBE": [-12.1, -10.7, -9.8], "range": [10.5, 8.6, 7.4], "range_without_RPBE": [0.3, 0.2, 0.2]}}}, "in_rev-vdW-DF2": {"apart": {"Si3H8*": "no bond to the slab", "H*": "H to 1 Si", "SiH3SiH2SiH2*": "Si to 1 Si"}, "along_the_path": {"before": {"eV_against_the_top_on_the_structures_mesh": -0.31, "parting_Si8–H9_Å": 1.5, "bonded": "no bond to the slab"}, "top": {"eV_against_the_top_on_the_structures_mesh": 0.0, "parting_Si8–H9_Å": 1.63, "bonded": "Si to 1 Si; H to 1 Si"}, "after": {"eV_against_the_top_on_the_structures_mesh": -0.63, "parting_Si8–H9_Å": 2.78, "bonded": "Si to 1 Si; H to 1 Si"}}, "at_the_top": {"bonds_to_the_slab_Å": {"Si8–Si(s)": [2.86], "H9–Si(s)": [1.8]}, "own_bonds_Å": {"Si1–H2": 1.5, "Si1–H3": 1.5, "Si1–H4": 1.5, "Si1–Si5": 2.36, "Si5–H6": 1.5, "Si5–H7": 1.5, "Si5–Si8": 2.35, "Si8–H9": 1.63, "Si8–H10": 1.51, "Si8–H11": 1.56}, "bader_charge_e": -0.24, "bader_charges_e": {"Si1": 1.94, "Si5": 1.32, "Si8": 1.54}, "work_function_eV": {"clean": 4.63, "with_it": 4.5}, "largest_move_of_a_slab_atom_Å": 0.33, "wavenumbers_cm-1": "188i 43 54 70 83 103 132 157 351 377 390 402 443 474 518 562 629 637 714 840 867 888 897 911 944 1282 1567 2055 2102 2118 2124 2135 2143", "structure_Å": "Si1 0.00 0.00 3.31; H2 0.44 0.00 4.74; H3 1.22 0.03 2.44; H4 -0.74 -1.27 3.03; Si5 -1.37 1.88 2.93; H6 -2.05 2.26 4.22; H7 -2.44 1.60 1.92; Si8 -0.01 3.67 2.26; H9 1.28 2.98 1.55; H10 0.77 4.17 3.45; H11 -0.77 4.96 1.80; Si(s) -0.73 3.23 -0.48; Si(s) 1.98 2.38 0.00"}}, "notes": ["Si3H8* is taken as it lands from the gas, with no full bond from its Si to the slab. A form with one may be much lower, and may be the one in which it lands on another face.", "In RPBE the reactant lies above the free molecule at this structure, so that method's rates here mean little."], "run_times": ["a search for a fragment's poses with the learned potential PET-MAD (95 atoms): 637 s on 16 vCPUs (AMD EPYC).", "a search for a step's saddles with the learned potential PET-MAD (95 atoms): 1,404 s on 16 vCPUs (AMD EPYC).", "rev-vdW-DF2 search for a saddle and its ends in our DFT code, with the learned potential PET-MAD choosing the steps, 2 runs (95 atoms): 552 to 1,125 s each on 16 vCPUs (AMD EPYC).", "rev-vdW-DF2 relaxation of a slab in our DFT code (84 atoms): 26 s on 16 vCPUs (AMD EPYC).", "rev-vdW-DF2 single point on a slab in our DFT code, with a search for lower electronic states, 3 runs (84 to 95 atoms): 15 to 339 s each on 16 vCPUs (AMD EPYC).", "r²SCAN+rVV10 single point on a slab in our DFT code, with a search for lower electronic states, 2 runs (84 to 95 atoms): 90 to 149 s each on 16 vCPUs (AMD EPYC).", "optB88-vdW single point on a slab in our DFT code, with a search for lower electronic states, 2 runs (84 to 95 atoms): 30 to 57 s each on 16 vCPUs (AMD EPYC).", "RPBE single point on a slab in our DFT code, with a search for lower electronic states, 2 runs (84 to 95 atoms): 37 to 39 s each on 16 vCPUs (AMD EPYC, Intel Xeon).", "searches for saddles and their ends with a learned potential, and not DFT (95 atoms): 12 s on one shared H100.", "rev-vdW-DF2 force constants of an adsorbate by finite differences in our DFT code, 2 runs (95 atoms): 411 to 500 s each on 16 vCPUs (AMD EPYC)."]}